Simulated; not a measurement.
{"formula": "Fe3OF5", "space_group": "Pm", "property": "band gap", "method": {"name": "HSE06, without phonons or spin–orbit coupling", "program": "dft", "known_error": "In our tests on 44 magnetic insulators of 3d metals, HSE06 missed the measured gap, mostly an edge of absorption, by 0.7 eV on average, and was usually too wide."}, "notes": ["The least direct gap is taken within one spin.", "HSE06 can hold up moments and open a false gap in a compound that is really a metal, as many with one d electron or a mixed valence are.", "Coordinates of k are in the reciprocal axes of the conventional cell.", "The remaining notes are on the crystal's structure and ground state.", "r²SCAN+U can choose the wrong magnetic order, or give one to a crystal that really has none."], "caution": "The crystal's structure or ground state is in some doubt; see the notes after the results.", "structure": {"cell": {"a": 6.7, "b": 3.146, "c": 10.58, "beta": 108.28}, "sites": [["Fe", "1a", 0, 0, 0], ["Fe", "1a", 0.297, 0, 0.6512], ["Fe", "1a", 0.6326, 0, 0.325], ["Fe", "1b", 0.144, 0.5, 0.3502], ["Fe", "1b", 0.4535, 0.5, 0.9896], ["Fe", "1b", 0.8027, 0.5, 0.6648], ["O", "1a", 0.1974, 0, 0.4568], ["O", "1b", 0.1641, 0.5, -0.0009], ["F", "1a", 0.0648, 0, 0.2003], ["F", "1a", 0.4105, 0, 0.8528], ["F", "1a", 0.546, 0, 0.1289], ["F", "1a", 0.7337, 0, 0.5229], ["F", "1a", 0.8626, 0, 0.805], ["F", "1b", 0.0974, 0.5, 0.6682], ["F", "1b", 0.4204, 0.5, 0.3196], ["F", "1b", 0.5074, 0.5, 0.6588], ["F", "1b", 0.7792, 0.5, 0.0008], ["F", "1b", 0.8396, 0.5, 0.3235]], "relaxed_in": "r²SCAN+U (U = 2.5 eV on Fe)", "starting_structure": "a calculated one from the Alexandria database"}, "values": {"band_gap_eV": 1.03, "gap_type": "between opposite spins", "valence_top_at": "zone-boundary point k = (0.5, 0.5, −0.5)", "conduction_bottom_at": "zone-boundary point k = (0.5, 0.5, 0)", "least_direct_gap_eV": 1.04, "least_direct_gap_at": "zone-boundary point k = (0.5, 0.5, 0)", "sizes_of_the_largest_moments_within_atomic_spheres_μB": {"Fe": 3.99, "O": 0.29}}, "ground_state": {"method": "r²SCAN+U", "program": "dft", "energy_above_hull_meV_per_atom": 27, "band_gap_eV": 0.52, "magnetic_order": "ferrimagnetic"}, "notes_on_the_results": {"notes": ["The valence top is in the spin of the negative moments, and the conduction bottom in the other.", "The remaining notes are on the crystal's structure and ground state.", "Another structure of this formula, one from the Materials Project in space group C2/m, lies 13 meV per atom below the crystal.", "Its opposed Fe moments are equal, as in an antiferromagnet, and it counts as ferrimagnetic only because no symmetry relates their sites.", "In rougher runs, whose k-points may differ, another magnetic order lies only 3.2 meV per Fe above the one that is given, and has a gap in r²SCAN+U that is about 0.4 eV wider."]}, "run_times": {"this_property": ["HSE06 single point with band energies (18 atoms, 30 k-points, bands at 6 k-points, spin-polarised): 3.3 min on 16 vCPUs (Intel Xeon)."]}}